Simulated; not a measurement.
{"formula": "BaAgSF", "space_group": "P4/nmm", "property": "vacancy", "of": {"defect": "F vacancy", "charge": 0}, "method": {"name": "r²SCAN supercell, relaxed in a fixed cell", "program": "dft", "known_error": "In 25 pure metals the vacancy's energy was 0.3 eV from the measured one on average and up to 1.1 eV off, and five vacancies other than O's in compounds with a gap were 0.2 to 1.1 eV too low; no alloy or metallic compound was checked, and of magnetic compounds only two oxides, whose O vacancies were 0.3 and 0.9 eV too high."}, "notes": ["It is in a supercell of 64 atoms that repeats every 12.0 Å.", "In the compound the chemical potential of F is at most its element's, and wherever it is lower, the vacancy costs less by as much.", "This functional tends to spread electrons that may really be localised, with a distortion and a deep level, and no starting structure was made to localise a single one.", "Only the neutral defect was calculated, though in a crystal with a gap a charged one may cost less.", "The remaining notes are on the crystal's structure and ground state.", "r²SCAN puts Cu's and Ag's filled d levels too high, so such a compound's gap is typically 0.6 to 1.1 eV too narrow, and can close."], "caution": "Some of these results are doubtful; see the notes after them.", "structure": {"origin_choice": 2, "cell": {"a": 4.245, "c": 9.37}, "sites": [["Ag", "2a", 0.75, 0.25, 0], ["Ba", "2c", 0.25, 0.25, 0.3339], ["S", "2c", 0.25, 0.25, 0.8239], ["F", "2b", 0.75, 0.25, 0.5]], "relaxed_in": "r²SCAN", "starting_structure": "a calculated one from the Materials Project"}, "values": {"formation_energy_with_its_atom_put_in_its_element_eV": 6.33, "the_same_with_no_atom_moved_eV": 6.69, "element_as": "F₂ molecules", "change_of_net_moment_muB": null}, "ground_state": {"method": "r²SCAN", "program": "dft", "energy_above_hull_meV_per_atom": 0, "magnetic_order": "none"}, "notes_on_the_results": {"notes": ["Relaxing moves the nearest atoms: 4 Ba by 0.15 Å outwards; 4 F by 0.12 Å inwards.", "It has no moment in this cell, where both spins share an odd number of electrons equally, though a lone vacancy would have at least one unpaired. The crystal's gap in r²SCAN is 1.90 eV, and the vacancy leaves 1.0 electrons in the conduction band or near it. Electrons or holes crowd the band of so small a cell, and an estimate of that, 0.24 eV, has been taken off the energy. Even so, the vacancy's energy can lie 0.5 eV from a lone one's.", "A learned potential (PET-OMat) gave DFT its first guess, and found no other low minimum by pushing the atoms around this vacancy."]}, "run_times": {"this_property": ["The learned potential PET-OMat, relaxations of a supercell with a vacancy (63 atoms, 1 defect position): 39 s on 16 vCPUs (AMD EPYC).", "r²SCAN relaxation in a fixed cell, 2 runs (9 k-points): 21 s (63 atoms, 4 steps) and 23 s (64 atoms, 5 steps) on 16 vCPUs (AMD EPYC).", "r²SCAN single point, 3 runs (63 atoms): from 18 s (16 k-points) to 49 s (9 k-points, spin-polarised) on 16 vCPUs (AMD EPYC), summing to 1.7 min.", "r²SCAN single point, 3 runs: from 7 s (8 atoms, 72 k-points) to 51 s (63 atoms, 9 k-points) on 4 vCPUs (AMD EPYC), summing to 67 s.", "Together these used 54 vCPU-minutes.", "Its runs, timed or not, include those on the perfect crystal, but not any shared ones behind its element's energy."]}}